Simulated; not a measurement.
{"formula": "CaPt2Si2", "space_group": "I4/mmm", "property": "electric field gradients and quadrupole couplings", "method": {"name": "r²SCAN", "program": "dft", "known_error": "These runs use's own PAW data, which differ from the ground state's."}, "notes": ["The gradients are for atoms at rest. Vzz is the tensor's principal value of largest size. A coupling is the size of eQVzz/h, for the isotope's tabulated quadrupole moment Q (Stone, IAEA, INDC(NDS)-0833, 2021).", "Spin–orbit coupling is left out, which can move the gradients at and beside Pt. In our tests it moved some heavy elements' by next to nothing, and Bi's in Bi₂Se₃ by over half.", "We haven't compared a gradient at Pt with measurement, so the known error doesn't cover it."], "caution": "Some of these results are doubtful; see the notes after them.", "values": {"sites": {"Ca": {"Vzz_1e21_V_per_m2": -0.85, "asymmetry": 0.0, "isotope": "43Ca", "quadrupole_coupling_size_MHz": 0.84, "highest_NQR_line_MHz": 0.18}, "Pt": {"Vzz_1e21_V_per_m2": -3.7, "asymmetry": 0.0, "Vzz_axis": "along c"}, "Si": {"Vzz_1e21_V_per_m2": 0.31, "asymmetry": 0.0}}}, "structure": {"cell": {"a": 4.203, "c": 9.853}, "sites": [["Ca", "2a", 0, 0, 0], ["Pt", "4d", 0, 0.5, 0.25], ["Si", "4e", 0, 0, 0.3774]], "relaxed_in": "r²SCAN", "starting_structure": "a calculated one from the Alexandria database"}, "ground_state": {"method": "r²SCAN", "program": "dft", "energy_above_hull_meV_per_atom": 52, "magnetic_order": "none"}, "notes_on_the_results": {"notes": ["By Löwdin's projections in the DFT code, Pt's d orbitals hold 9.01 electrons, and dxy + dx²−y² − (dxz + dyz)/2 − dz² is −0.03, with z along the axis of Vzz. These counts move charge from anions to cations, so they compare only between sites with like neighbours, and to about 0.03 electron. A positive imbalance makes Vzz more positive, but uneven p orbitals, which aren't counted, often outweigh it.", "The gradient at Pt is what is left of large parts that cancel.", "At Ca and Si, a coarser mesh of k-points may change the gradient by up to a quarter, or by 0.04 × 10²¹ V/m² where it is small.", "The remaining notes are on the crystal's structure and ground state.", "The crystal lies 52 meV per atom above another structure of this formula, one built by analogy with a form of CaPt₂Ge₂, in space group P4/nmm."]}, "run_times": {"this_property": ["r²SCAN single point with electric field gradients (5 atoms, 4,500 k-points): 53 s on 4 vCPUs (Intel Xeon).", "r²SCAN single point with electric field gradients on a coarser k-mesh as a check (5 atoms, 2,025 k-points): 30 s on 4 vCPUs (Intel Xeon).", "r²SCAN single point (5 atoms, 972 k-points): 16 s on 4 vCPUs (Intel Xeon).", "Together these used 6.6 vCPU-minutes."]}}